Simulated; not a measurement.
{"step": "Ti(CH3CH(CH2)CH3)F3* → TiF3* + CH3CH(CH2)CH3*", "abbreviations": {"CH3CH(CH2)CH3": "isobutyl, C4H9"}, "face": "Al₃Ti(110)", "about": "Part of a network of reactions for the thermal atomic layer deposition of Al3Ti on itself. The slab was cut from the crystal at rev-vdW-DF2's lattice (a = 3.833, c = 8.610 Å), and is 8.1 Å thick, with its lowest 57% of atoms held and Al outermost. In rev-vdW-DF2 it had the lowest surface energy of 23 endings of 9 low-index faces that aren't polar, each in its smallest cell, at chemical potentials midway between those of the film's equilibria with its two neighbouring solids. In rev-vdW-DF2's tests of this slab with Cl, CO and an adatom, a finer k-mesh than the energies' moved an energy of adsorption by up to 0.03 eV (1.9%), a wider cell (where the site was the same) by 0.007 eV (0.5%), and more held layers by 0.07 eV (4.5%), where the percentages are of those energies' mean size.", "method": "Plane-wave PAW DFT in our DFT code. rev-vdW-DF2 made the structures and vibrations, from starts that learned potentials proposed, and r²SCAN+rVV10, optB88-vdW and RPBE are single points on those structures. optB88-vdW is close kin to rev-vdW-DF2, so their agreement shows little, and RPBE has no dispersion, so it binds large fragments too weakly. A star marks what is adsorbed. Each fragment is alone in its cell on a clean face, where a film that grows is crowded and rough. Energies are electronic, with no zero-point energy unless they say so. The slab is Al66Ti18, with its lowest 48 atoms held, in a cell of 1.40 nm² by 27.5 Å, with a dipole correction. Its k-mesh is 2×2 shifted for structures and 3×3 shifted for energies, which are extrapolated from a Gaussian smearing of 0.2 eV. Each energy had a search for lower electronic states. rev-vdW-DF2's also tested for a magnet, and the other methods have spin only where it found one. Wavenumbers are with the slab held still, so by the reduced mass the stretch of a bond to one of its atoms is too low, by up to about half where that atom is much the lighter. Reactants and products are each at their lowest found, and apart, from runs that aren't among those timed here. Atoms count as bonded within 1.22 times the sum of their covalent radii plus 0.1 Å, and hollows of different stacking aren't told apart.", "search": "The learned potential PET-MAD began 18 scans and 40 guesses with the bonds half made, and refined the lowest, which it also tried at 24 other places. Another learned potential climbed from 32 copies of the lowest tops. DFT tried 3 of the lowest paths, and a lower one may exist. Moves between sites and conformers are taken to be faster than the step. One calculator jumped between all these structures, which is the likely cause of any warning on its trajectory's energy.", "known_errors": ["Against 15 barriers of small molecules on Ru, Rh, Ir and NiAl, derived from measurements (three are those of functionals that match molecular beams, one of them RPBE), the mean absolute error was 0.41 eV (46% of the mean size) in rev-vdW-DF2, 0.50 (55%) in r²SCAN+rVV10, 0.35 (39%) in optB88-vdW and 0.16 (18%) in RPBE. On average rev-vdW-DF2 put the 7 from the gas 0.56 eV (77%) too low, the 5 splittings on the surface 0.29 eV (31%) too low and the 3 recombinations 0.28 eV (22%) too high. In rev-vdW-DF2, 29 differences between them of over 0.2 eV (0.87 on average) were 58% off, and 86% had the right sign. So rev-vdW-DF2 missed our pass mark (0.2 eV and 25%, with differences under 50% off and 85% right in sign). RPBE met it. Trends between faces are barely tested. No measured case had a halogen, a precursor or a large ligand, or was on Mo or a silicide.", "In all 26 whole reactions that were checked against tabulated enthalpies (of metal halides, carbonyls and RuO₄), all four methods put the way from the gaseous precursor to the film too far uphill, by a mean 1.6 to 1.9 eV a molecule (47% to 57% of the mean size). Their spread doesn't show this error, and how it's shared among the steps is unknown.", "A random 162 steps were searched again on PET-MAD alone, about three times as hard and from another seed. In rev-vdW-DF2 its top was over 0.1 eV lower (about 14% of a typical barrier) in 24, and that much higher in 11. Only 10 of the lower ones were converged saddles that lead to the products, and those were at most 0.5 eV lower.", "As a test of the program alone, VASP made r²SCAN+rVV10 single points on the same structures for 1099 steps of smaller fragments without spin. Its barriers differed from our DFT code's by a mean 0.004 eV (0.6% of their mean size), and by at most 0.03."], "outcome": "The top is a saddle that was converged on DFT's forces, with a negative curvature along its mode. DFT relaxations from its two sides gave the structures before and after it. Those could stop at 0.05 eV/Å, so either may be a shelf and no true minimum.", "top_above_the_reactants_eV": {"rev-vdW-DF2": 0.89, "r²SCAN+rVV10": 0.86, "optB88-vdW": 0.91, "RPBE": 0.83, "range": "0.08 eV, 9% of their mean size (0.05 eV without RPBE)"}, "reaction_energy_eV": {"rev-vdW-DF2": 0.58, "r²SCAN+rVV10": 0.58, "optB88-vdW": 0.56, "RPBE": 0.32, "range": "0.26 eV, 51% of their mean size (0.02 eV without RPBE)", "signs": "agree"}, "rates": {"about": "By transition-state theory, at kT/h over the highest in free energy of the top and the two sides, with no tunnelling, diffusion or count of equivalent paths. Where two fragments meet, a constant is per site, and is to be multiplied by both coverages. The adsorbate's atoms vibrate harmonically on a rigid slab, with imaginary modes and those under 50 cm⁻¹ raised to that, which understates the entropy of what is loosely bound.", "°C": [200, 300, 400], "forward": {"rev-vdW-DF2_zero_point_change_to_the_top_eV": -0.06, "rev-vdW-DF2_prefactor_over_the_top_at_300_°C_per_s": "8.5e+12", "log10_rate_constant_per_s": {"rev-vdW-DF2": [4.0, 5.6, 6.8], "r²SCAN+rVV10": [4.3, 5.9, 7.0], "optB88-vdW": [3.8, 5.5, 6.6], "RPBE": [4.7, 6.2, 7.2], "range": [0.9, 0.7, 0.6], "range_without_RPBE": [0.5, 0.4, 0.4]}}, "backward": {"rev-vdW-DF2_zero_point_change_to_the_top_eV": -0.03, "rev-vdW-DF2_prefactor_over_the_top_at_300_°C_per_s": "1.6e+12", "log10_rate_constant_per_s": {"rev-vdW-DF2": [9.2, 9.8, 10.2], "r²SCAN+rVV10": [9.6, 10.0, 10.4], "optB88-vdW": [8.9, 9.5, 9.9], "RPBE": [7.1, 8.0, 8.7], "range": [2.5, 2.0, 1.7], "range_without_RPBE": [0.7, 0.5, 0.5]}}}, "in_rev-vdW-DF2": {"apart": {"Ti(CH3CH(CH2)CH3)F3*": "Ti to 4 Al and 1 Ti; C to 1 Al; F to 1 Al (×3)", "TiF3*": "Ti to 4 Al and 1 Ti; F to 1 Al (×3)", "CH3CH(CH2)CH3*": "C to 1 Al"}, "along_the_path": {"before": {"eV_against_the_top_on_the_structures_mesh": -0.84, "parting_Ti1–C2_Å": 2.26, "bonded": "Ti to 4 Al and 1 Ti; C to 1 Al; F to 1 Al (×3)"}, "top": {"eV_against_the_top_on_the_structures_mesh": 0.0, "parting_Ti1–C2_Å": 3.84, "bonded": "Ti to 4 Al and 1 Ti; C to 2 Al; F to 1 Al (×3)"}, "after": {"eV_against_the_top_on_the_structures_mesh": -0.35, "parting_Ti1–C2_Å": 4.79, "bonded": "Ti to 4 Al and 1 Ti; C to 1 Al; F to 1 Al (×3)"}}, "at_the_top": {"bonds_to_the_slab_Å": {"Ti1–Ti(s)": [2.58], "Ti1–Al(s)": [2.79, 2.84, 2.87, 3.06], "C2–Al(s)": [2.21, 2.31], "F15–Al(s)": [1.91], "F16–Al(s)": [1.88], "F17–Al(s)": [1.89]}, "own_bonds_Å": {"C2–C5": 1.54, "C5–C7": 1.52, "C5–C11": 1.53, "Ti1–F15": 1.99, "Ti1–F16": 1.99, "Ti1–F17": 1.98}, "bader_charge_e": -2.2, "bader_charges_e": {"Ti1": 1.17, "C2": -0.82, "C5": 0.09, "C7": 0.02, "C11": 0.02, "F15": -0.86, "F16": -0.85, "F17": -0.85}, "work_function_eV": {"clean": 4.3, "with_it": 3.98}, "d_band_centre_of_the_bonded_atoms_when_clean_eV": 1.23, "moment_of_the_cell_μB": 0.11, "largest_move_of_a_slab_atom_Å": 0.13, "wavenumbers_cm-1": "24 60 69 93 113 120 134 136 149 192 201 205 234 270 276 288 310 330 381 409 416 469 477 496 802 885 925 942 969 1043 1134 1151 1167 1248 1253 1342 1350 1371 1426 1433 1444 1450 2708 2801 2864 2925 2931 2985 2997 3004 3010", "structure_Å": "Ti1 0.00 0.00 1.32; C2 2.76 2.62 1.81; H3 3.75 3.11 2.01; H4 2.10 3.51 1.90; C5 2.50 1.62 2.94; H6 1.58 1.03 2.69; C7 3.64 0.62 3.11; H8 4.56 1.15 3.42; H9 3.40 -0.13 3.88; H10 3.86 0.09 2.17; C11 2.18 2.34 4.25; H12 1.95 1.62 5.06; H13 1.32 3.01 4.14; H14 3.05 2.95 4.57; F15 -1.07 1.58 1.89; F16 -1.28 -1.44 1.82; F17 1.39 -1.33 1.81; Ti(s) 0.12 0.12 -1.25; Al(s) 1.55 2.28 -0.01; Al(s) -1.34 -2.09 0.06; Al(s) -1.25 2.29 0.12; Al(s) 1.53 -2.03 0.06; Al(s) 4.18 2.26 0.02"}}, "doubts": ["Some of these results are doubtful; see the notes after them."], "notes_on_the_results": {"doubts": ["TiF3* has a moment in r²SCAN+rVV10 that differs from rev-vdW-DF2's by over 2 μB, so that energy may include the slab's own magnetism.", "On a rigid slab the saddle has no imaginary mode, so its lowest one is left out of the rates.", "The top had the program's warning on its electronic state: unconfirmed state."]}, "run_times": ["a search for a fragment's poses with the learned potential PET-MAD (101 atoms): 1,477 s on 16 vCPUs (Intel Xeon).", "a search for a step's saddles with the learned potential PET-MAD (101 atoms): 2,425 s on 16 vCPUs (Intel Xeon).", "rev-vdW-DF2 search for a saddle and its ends in our DFT code, with the learned potential PET-MAD choosing the steps, 2 runs (101 atoms): 758 to 1,563 s each on 16 vCPUs (AMD EPYC, Intel Xeon).", "rev-vdW-DF2 relaxation of a slab in our DFT code (84 atoms): 22 s on 16 vCPUs (AMD EPYC).", "rev-vdW-DF2 single point on a slab in our DFT code, with a search for lower electronic states, 2 runs (84 atoms): 15 to 220 s each on 16 vCPUs (AMD EPYC).", "r²SCAN+rVV10 single point on a slab in our DFT code, with a search for lower electronic states (84 atoms): 85 s on 16 vCPUs (AMD EPYC).", "optB88-vdW single point on a slab in our DFT code, with a search for lower electronic states (84 atoms): 29 s on 16 vCPUs (AMD EPYC).", "RPBE single point on a slab in our DFT code, with a search for lower electronic states (84 atoms): 21 s on 16 vCPUs (AMD EPYC).", "searches for saddles and their ends with a learned potential, and not DFT (101 atoms): 20 s on one shared H100.", "rev-vdW-DF2 single point on a slab in our DFT code, with a search for lower electronic states (101 atoms): 233 s on 32 vCPUs (Intel Xeon).", "r²SCAN+rVV10 single point on a slab in our DFT code, with a search for lower electronic states (101 atoms): 1,298 s on 32 vCPUs (Intel Xeon).", "optB88-vdW single point on a slab in our DFT code, with a search for lower electronic states (101 atoms): 403 s on 32 vCPUs (Intel Xeon).", "RPBE single point on a slab in our DFT code, with a search for lower electronic states (101 atoms): 159 s on 32 vCPUs (Intel Xeon).", "rev-vdW-DF2 force constants of an adsorbate by finite differences in our DFT code, 3 runs (101 atoms): 1,004 to 1,776 s each on 16 vCPUs (AMD EPYC)."]}